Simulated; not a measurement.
{"formula": "Ba3EuNb2O9", "space_group": "P-3m1", "property": "Mössbauer parameters", "of": {"nucleus": "151Eu"}, "method": {"name": "r²SCAN", "program": "dft", "known_error": "In our tests its isomer shifts missed 26 measured ones by 1.3 mm/s on average, of a range of 14."}, "notes": ["The parameters are for atoms at rest. Velocities are for the γ ray of 21.54 keV. The coupling is eQVzz, for the ground level's tabulated quadrupole moment Q of +903 mb (Stone, IAEA, INDC(NDS)-0833, 2021).", "The isomer shift is against EuF₃, from the density at the nucleus by a straight line that is fitted to the measured shifts of 26 sites. It spreads the shifts of Eu(II) about half as widely again as they are measured. For Eu(III) it has held only in oxides and a fluoride. Beside Cl and Br, r²SCAN left that ion partly divalent, and its shift 4 mm/s too low. We haven't compared this nucleus's calculated couplings with measured ones.", "Spin–orbit coupling is left out, which can move the gradients at and beside Eu. In our tests it moved some heavy elements' by next to nothing, and Bi's in Bi₂Se₃ by over half.", "The gradients are those of the magnetic state, whose order, uneven filling of the orbitals or slight distortion can give a site a gradient or an asymmetry that the structure's symmetry forbids.", "In a metal, Eu that is really trivalent or of intermediate valence can come out too nearly divalent, with a shift that is several mm/s too low.", "The remaining notes are on the crystal's structure and ground state.", "r²SCAN can make the volume of a compound of divalent Eu 5% too small. It also binds trivalent Eu too weakly, by about 0.6 eV for each Eu atom beyond its usual error, in our test against measurement.", "r²SCAN can choose the wrong magnetic order in a metal."], "caution": "The crystal's structure or ground state is in some doubt; see the notes after the results.", "structure": {"cell": {"a": 5.964, "c": 7.442}, "sites": [["Ba", "1a", 0, 0, 0], ["Ba", "2d", "1/3", "2/3", 0.3167], ["Eu", "1b", 0, 0, 0.5], ["Nb", "2d", "1/3", "2/3", 0.8348], ["O", "3e", 0.5, 0, 0], ["O", "6i", 0.1777, 0.8223, 0.6926]], "relaxed_in": "r²SCAN", "starting_structure": "a guess, made by putting other elements into another crystal's structure, and relaxing or resizing it with learned potentials"}, "values": {"sites": {"Eu": {"isomer_shift_mm_per_s": -5.8, "quadrupole_coupling_mm_per_s": null}}}, "ground_state": {"method": "r²SCAN", "program": "dft", "energy_above_hull_meV_per_atom": 0, "magnetic_order": "ferromagnetic"}, "notes_on_the_results": {"notes": ["At Eu the calculation gives a quadrupole coupling eQVzz of −13.59 mm/s, from Vzz = −10.8 along c and η = 0, with Vzz in 10²¹ V/m².", "No quadrupole coupling is given as a value, since the f shell isn't half full, and this calculation can't be relied on for which of its orbitals are filled.", "No hyperfine field is given, since in our tests at Eu and Gd its contact part was 3 to 8 times the whole measured field.", "The remaining notes are on the crystal's structure and ground state.", "Its Eu has a moment of about 6 μB, which marks it as trivalent, or nearly so. The real trivalent ion has no moment in its ground state, since its orbital moment, which is left out here, cancels its spin. r²SCAN also puts its one empty majority-spin 4f level at or just above the Fermi level, which closes any real gap or makes it far too narrow.", "r²SCAN puts europium's filled 4f states too high, which often closes a gap, and then makes its magnetic order unreliable. In that functional the crystal's electrons nearly fill whole bands, so the real one may well be a semiconductor."]}, "run_times": {"this_property": ["r²SCAN single point with electric field gradients, 2 runs (15 atoms, spin-polarised): 40 s (525 k-points) and 45 s (972 k-points) on 16 vCPUs (AMD EPYC)."]}}